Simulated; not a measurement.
{"material": "amorphous SiO₂/largely crystalline HfO₂ with an oxide layer of 75% B and 25% Tm", "family": "dipole layers between amorphous silica and largely crystalline hafnia", "design": {"dopant": "Tm", "codopant": "B", "share": 75}, "added_cations_1e14_per_cm2": {"B": 5.44, "Tm": 1.81}, "method": "Learned potentials made this structure. NEP89 quenched the two films, and PET-MAD relaxed them, and then, with every mass set to 25 u, melted the middle of the stack at 5000 K, held it at 3200 K for 4.5 ps, cooled it to 1400 K in 9 ps and then to 100 K, and relaxed it. r²SCAN in our DFT code at 500 eV (PAW, Γ point, dipole correction) then relaxed it for up to 12 steps, towards 0.12 eV/Å. Atoms tagged 0 stayed where the potentials put them, and those tagged 2 moved as one body. The undoped stacks' and crystalline oxides' values were calculated beforehand in our DFT code, with the same PAW files. A threshold shift is the vacuum step of a blank, which is the same stack with a layer of HfO₂, less this stack's. The learned potential is poor for open 4f shells, so it melted Lu in place of Tm, and only the DFT relaxation tells the two apart. There Tm is trivalent, with its 4f electrons held in the core, so their levels are left out of the gap.", "check_against_measurements": "This method missed its check: for six elements, differences between mean shifts were 0.32 V off, where 0.25 was allowed and predicting no change gives 0.44. That supports a large change's direction, and not its size. The other quantities are unchecked. No measured shift was compared for B. No measured shift was compared for Tm.", "limits": "There is no silicon channel, gate metal or fixed charge, and the layer was put at the interface by hand. The potentials have no explicit long-range electrostatics. PET-MAD's energies favour large dipoles more than r²SCAN's do, so it probably exaggerates differences between layers. The slab's free faces can set its gap. The melt's height is fixed by an assumed volume for each oxide, which the added thickness mostly repeats.", "note": "This is one small glass. Its step scatters from glass to glass by 0.6 to 1.2 V, depending on the layer, so only the mean of many is a prediction. A state's shares are as our DFT code divides it among the atoms, and another division would give other shares.", "caution": "Some of these results are doubtful; see the notes after them.", "zero_of_the_shifts": "The blank only adds HfO₂ to HfO₂, which should shift nothing, yet its vacuum step lies 0.26 ± 0.05 V from that of the stack with no layer, for an unknown cause. So the zero of these shifts is unsure by about that much, and those from the blank were mostly more negative than the measured ones. This layer's mean shift is negative from the blank and positive from the stack with no layer, so the calculation doesn't show which way it moves a threshold.", "threshold_shift_of_all_cells_V": {"mean": -0.228, "standard_error": 0.086, "cells": 127, "mean_from_the_stack_with_no_layer": 0.036}, "r2SCAN": {"vacuum_step_hafnia_less_silica_eV": -1.48, "slab_gap_eV": 3.952, "highest_filled_state_shares": {"O": 0.95, "Si": 0.0, "Hf": 0.04, "Tm": 0.0, "B": 0.0}, "lowest_empty_state_shares": {"O": 0.48, "Si": 0.0, "Hf": 0.51, "Tm": 0.0, "B": 0.0}, "threshold_shift_V": -0.195, "largest_force_left_eV_per_angstrom": 0.107, "dopants": {"B": {"effective_coordination_number": 2.97, "oxygen_bond_angstrom": 1.37, "share_of_its_oxygens_on_Si": 0.19, "share_of_its_oxygens_on_Hf": 0.69}, "Tm": {"effective_coordination_number": 4.95, "oxygen_bond_angstrom": 2.186, "share_of_its_oxygens_on_Si": 0.45, "share_of_its_oxygens_on_Hf": 0.82}}, "Si_O_Si_bridges": 42, "oxygens_on_one_Si": 12, "O_O_bonds": 0}, "structure_from_the_learned_potentials": {"cell_angstrom": [10.5, 10.5, 29.0], "elements": "O O O Si O O O Si Si Si O O O O Si O O O O O O O O O O Si Si O O O Si Si O Si O O Si O O O Si Si Si O Si O O Si O O O O O O O O Si O Si O O Si Si O Si O Si Si O Si O O O Hf O O Hf O O Hf O O O Hf O O Hf Hf Hf O O Hf Hf O O O Hf Hf O O O O O O O Hf O Hf Hf Hf O O O O O O O Hf O O Hf O O Hf O Hf O O O Hf Hf O Hf O O O O O O O O Hf Hf O O O O Tm B O O Tm B O O B O O O B O O B B", "tags": "10011101101011011000001010011010111000100000101001110010001011000011011122122111111212222111221121222212211112121222111122112111111121211222212111111111111111111111", "positions_angstrom": [[6.923, 9.277, 12.412], [8.244, 7.063, 5.244], [1.873, 1.411, 7.063], [3.944, 1.69, 13.167], [1.85, 4.441, 12.471], [2.163, 6.038, 10.235], [1.326, 9.439, 7.332], [6.816, 6.195, 10.809], [10.251, 2.946, 9.615], [7.905, 9.722, 8.539], [7.438, 2.642, 12.16], [9.821, 8.393, 6.522], [5.848, 7.473, 10.726], [2.836, 2.366, 14.181], [4.308, 3.884, 6.452], [9.832, 3.461, 13.076], [5.867, 2.961, 10.062], [9.495, 9.501, 8.869], [7.973, 9.884, 5.329], [5.726, 4.216, 5.729], [7.394, 2.097, 5.596], [3.8, 10.243, 7.557], [6.018, 6.129, 15.699], [7.485, 3.846, 7.646], [7.237, 5.801, 9.304], [7.238, 3.66, 6.033], [0.405, 1.994, 6.812], [1.2, 3.496, 10.038], [8.17, 6.597, 11.567], [1.698, 5.361, 7.799], [2.668, 8.693, 13.963], [2.68, 9.256, 8.18], [3.637, 3.993, 10.57], [3.198, 10.016, 11.22], [9.656, 2.007, 10.792], [7.784, 0.582, 7.659], [1.443, 4.853, 6.269], [3.001, 4.612, 5.758], [3.125, 1.01, 11.914], [8.394, 4.509, 5.254], [8.338, 4.94, 8.504], [3.43, 1.327, 7.453], [1.965, 6.646, 8.738], [0.536, 7.417, 8.795], [6.169, 9.037, 11.035], [4.382, 4.26, 8.056], [9.297, 4.248, 9.574], [0.031, 8.687, 7.925], [7.431, 8.528, 7.501], [2.463, 9.728, 9.776], [2.597, 9.039, 12.378], [4.759, 9.794, 10.982], [0.649, 3.451, 6.176], [0.347, 5.81, 5.465], [7.041, 9.733, 9.856], [4.195, 2.248, 6.365], [9.213, 5.822, 5.78], [9.158, 5.789, 7.407], [6.08, 3.372, 11.62], [9.852, 1.128, 5.932], [2.503, 9.992, 14.995], [9.038, 2.375, 12.228], [8.248, 0.815, 6.105], [3.086, 7.684, 8.12], [8.273, 8.459, 6.086], [10.147, 2.132, 8.208], [2.148, 4.531, 10.889], [4.434, 3.301, 9.368], [3.798, 1.894, 8.925], [0.132, 6.827, 14.455], [0.455, 1.308, 14.473], [4.131, 8.279, 14.51], [9.224, 1.052, 21.48], [5.3, 9.889, 22.181], [4.956, 2.833, 12.638], [4.026, 2.746, 23.378], [5.499, 6.21, 21.868], [9.647, 7.94, 17.979], [0.084, 10.312, 19.532], [0.082, 2.696, 18.038], [6.158, 4.52, 18.112], [7.714, 4.543, 15.207], [9.173, 10.185, 14.965], [2.92, 7.772, 23.125], [9.668, 7.82, 20.958], [1.132, 4.422, 21.685], [5.393, 2.676, 21.838], [7.854, 1.01, 23.016], [0.462, 6.418, 21.668], [8.45, 10.495, 17.734], [6.642, 9.57, 15.554], [5.288, 2.541, 17.815], [2.68, 4.425, 22.988], [3.481, 9.727, 23.573], [8.997, 3.933, 21.194], [7.407, 6.66, 20.934], [0.061, 2.62, 21.945], [2.126, 1.248, 15.921], [6.099, 8.158, 22.67], [6.948, 5.997, 23.366], [3.886, 4.329, 21.343], [6.414, 4.395, 21.461], [9.63, 7.411, 15.585], [8.814, 9.53, 22.979], [1.225, 8.367, 22.215], [3.398, 7.775, 19.385], [7.855, 9.46, 20.275], [4.672, 9.789, 15.709], [5.491, 6.355, 17.642], [8.075, 7.631, 22.54], [6.235, 2.534, 19.652], [9.222, 2.679, 23.498], [3.609, 3.372, 18.496], [1.549, 2.755, 23.55], [1.65, 6.181, 23.429], [1.204, 0.763, 22.01], [1.132, 0.744, 17.672], [7.631, 4.13, 19.598], [7.038, 7.805, 17.685], [0.812, 4.6, 18.269], [10.311, 9.86, 21.417], [3.953, 7.799, 21.467], [4.045, 1.206, 16.564], [2.3, 4.31, 19.637], [6.237, 0.066, 23.756], [1.011, 3.59, 14.101], [8.624, 5.656, 18.812], [8.774, 2.48, 19.058], [4.88, 9.421, 19.91], [8.22, 7.68, 19.341], [7.677, 0.739, 19.388], [1.164, 2.967, 16.213], [7.986, 4.323, 22.864], [0.546, 5.351, 15.051], [6.517, 0.948, 21.452], [1.969, 6.364, 20.148], [5.854, 0.476, 18.36], [6.747, 2.762, 23.346], [9.378, 6.055, 22.876], [3.903, 0.95, 21.502], [4.105, 6.038, 23.387], [8.455, 8.962, 16.534], [2.779, 1.146, 23.149], [5.19, 6.609, 19.713], [6.896, 2.645, 16.482], [9.084, 3.715, 16.856], [9.81, 6.706, 13.094], [9.979, 5.848, 17.167], [9.824, 0.634, 14.247], [1.013, 2.686, 19.885], [4.93, 0.632, 13.979], [7.102, 0.173, 13.81], [8.47, 6.555, 12.888], [4.574, 9.066, 17.635], [1.472, 7.674, 14.251], [7.844, 3.604, 16.221], [2.086, 9.264, 18.816], [9.045, 0.981, 13.103], [6.154, 4.978, 11.65], [5.109, 9.845, 18.659], [3.534, 6.566, 17.782], [7.492, 6.441, 13.84], [1.139, 10.206, 18.681], [7.029, 5.709, 14.922]]}, "structure_after_r2SCAN": {"cell_angstrom": [10.5, 10.5, 29.0], "elements": "O O O Si O O O Si Si Si O O O O Si O O O O O O O O O O Si Si O O O Si Si O Si O O Si O O O Si Si Si O Si O O Si O O O O O O O O Si O Si O O Si Si O Si O Si Si O Si O O O Hf O O Hf O O Hf O O O Hf O O Hf Hf Hf O O Hf Hf O O O Hf Hf O O O O O O O Hf O Hf Hf Hf O O O O O O O Hf O O Hf O O Hf O Hf O O O Hf Hf O Hf O O O O O O O O Hf Hf O O O O Tm B O O Tm B O O B O O O B O O B B", "tags": "10011101101011011000001010011010111000100000101001110010001011000011011122122111111212222111221121222212211112121222111122112111111121211222212111111111111111111111", "positions_angstrom": [[6.966, 9.32, 12.408], [8.244, 7.063, 5.244], [1.873, 1.411, 7.063], [4.022, 1.701, 13.086], [1.896, 4.442, 12.428], [2.196, 6.05, 10.225], [1.326, 9.439, 7.332], [6.891, 6.201, 10.78], [10.285, 2.97, 9.586], [7.905, 9.722, 8.539], [7.497, 2.533, 12.127], [9.821, 8.393, 6.522], [5.892, 7.456, 10.795], [2.941, 2.38, 14.111], [4.308, 3.884, 6.452], [9.893, 3.447, 13.02], [5.91, 2.951, 10.025], [9.495, 9.501, 8.869], [7.973, 9.884, 5.329], [5.726, 4.216, 5.729], [7.394, 2.097, 5.596], [3.8, 10.243, 7.557], [6.244, 6.12, 15.554], [7.485, 3.846, 7.646], [7.217, 5.811, 9.256], [7.238, 3.66, 6.033], [0.405, 1.994, 6.812], [1.236, 3.527, 9.987], [8.307, 6.626, 11.413], [1.698, 5.361, 7.799], [2.756, 8.684, 13.918], [2.68, 9.256, 8.18], [3.683, 4.002, 10.559], [3.223, 10.03, 11.188], [9.729, 1.997, 10.744], [7.784, 0.582, 7.659], [1.443, 4.853, 6.269], [3.001, 4.612, 5.758], [3.179, 1.038, 11.847], [8.394, 4.509, 5.254], [8.338, 4.94, 8.504], [3.43, 1.327, 7.453], [1.965, 6.646, 8.738], [0.536, 7.417, 8.795], [6.195, 9.033, 11.05], [4.382, 4.26, 8.056], [9.298, 4.252, 9.578], [0.031, 8.687, 7.925], [7.431, 8.528, 7.501], [2.462, 9.743, 9.767], [2.618, 9.069, 12.353], [4.777, 9.767, 10.957], [0.649, 3.451, 6.176], [0.347, 5.81, 5.465], [7.049, 9.715, 9.856], [4.195, 2.248, 6.365], [9.213, 5.822, 5.78], [9.158, 5.789, 7.407], [6.174, 3.348, 11.578], [9.852, 1.128, 5.932], [2.604, 9.975, 14.951], [9.119, 2.351, 12.175], [8.248, 0.815, 6.105], [3.086, 7.684, 8.12], [8.273, 8.459, 6.086], [10.147, 2.132, 8.208], [2.192, 4.54, 10.853], [4.462, 3.292, 9.358], [3.798, 1.894, 8.925], [0.234, 6.806, 14.329], [0.592, 1.298, 14.376], [4.233, 8.269, 14.418], [9.381, 1.039, 21.324], [5.457, 9.876, 22.025], [5.031, 2.852, 12.585], [4.183, 2.733, 23.223], [5.656, 6.197, 21.712], [9.78, 7.941, 17.826], [0.204, 10.314, 19.379], [0.218, 2.678, 17.919], [6.316, 4.488, 17.934], [7.802, 4.421, 14.973], [9.33, 10.174, 14.877], [3.077, 7.759, 22.969], [9.834, 7.809, 20.792], [1.289, 4.409, 21.53], [5.55, 2.663, 21.682], [8.01, 0.997, 22.86], [0.619, 6.406, 21.512], [8.58, 10.481, 17.604], [6.756, 9.612, 15.443], [5.442, 2.515, 17.667], [2.836, 4.412, 22.832], [3.638, 9.714, 23.418], [9.157, 3.926, 21.039], [7.575, 6.637, 20.783], [0.218, 2.608, 21.789], [2.282, 1.256, 15.828], [6.256, 8.145, 22.514], [7.105, 5.984, 23.21], [4.043, 4.316, 21.187], [6.571, 4.382, 21.305], [9.692, 7.383, 15.421], [8.971, 9.518, 22.823], [1.382, 8.354, 22.06], [3.566, 7.77, 19.224], [8.021, 9.454, 20.158], [4.794, 9.777, 15.606], [5.656, 6.334, 17.477], [8.232, 7.618, 22.384], [6.396, 2.533, 19.51], [9.379, 2.666, 23.342], [3.768, 3.372, 18.341], [1.706, 2.742, 23.394], [1.807, 6.168, 23.273], [1.361, 0.75, 21.854], [1.302, 0.747, 17.568], [7.772, 4.132, 19.447], [7.159, 7.822, 17.564], [0.946, 4.582, 18.142], [10.468, 9.847, 21.261], [4.11, 7.786, 21.311], [4.203, 1.197, 16.45], [2.457, 4.298, 19.487], [6.394, 0.054, 23.6], [1.09, 3.565, 14.032], [8.747, 5.662, 18.654], [8.924, 2.482, 18.918], [5.066, 9.404, 19.791], [8.363, 7.686, 19.198], [7.841, 0.735, 19.264], [1.284, 2.957, 16.113], [8.143, 4.31, 22.708], [0.62, 5.335, 14.944], [6.674, 0.935, 21.296], [2.14, 6.348, 20.001], [6.002, 0.474, 18.249], [6.904, 2.749, 23.19], [9.535, 6.042, 22.72], [4.06, 0.937, 21.346], [4.262, 6.025, 23.231], [8.564, 8.958, 16.391], [2.936, 1.133, 22.993], [5.365, 6.594, 19.542], [7.048, 2.566, 16.315], [9.199, 3.716, 16.692], [9.991, 6.709, 12.92], [10.121, 5.851, 17.035], [9.971, 0.61, 14.145], [1.185, 2.664, 19.738], [4.996, 0.63, 13.871], [7.2, 0.292, 13.737], [8.648, 6.55, 12.721], [4.709, 9.071, 17.529], [1.588, 7.647, 14.24], [7.975, 3.548, 16.042], [2.231, 9.267, 18.721], [9.192, 0.945, 13.01], [6.331, 4.943, 11.639], [5.271, 9.841, 18.544], [3.7, 6.577, 17.612], [7.69, 6.389, 13.68], [1.288, 10.212, 18.563], [7.213, 5.65, 14.744]]}, "notes_on_the_results": {"known_limit": "Where our DFT code holds a lanthanide's 4f shell in the core, it uses pslibrary's PAW files with an added f projector. That projector was set by agreement with VASP, so a repeat in VASP isn't wholly independent. "}, "run_times": ["melt and quench of 2 cells with the learned potential PET-MAD, 64 runs (164 atoms): 2,099 to 4,952 s each on 4 vCPUs (AMD EPYC, Intel Xeon).", "r²SCAN relaxation in our DFT code, 128 runs (164 atoms): 104 to 811 s each on 16 vCPUs (AMD EPYC, Intel Xeon).", "HSE06 single point in our DFT code, 4 runs (164 atoms): 453 to 1,046 s each on 16 vCPUs (AMD EPYC, Intel Xeon)."]}